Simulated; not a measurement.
{"formula": "Sr2CoRuO6", "space_group": "C2/m", "property": "band gap and magnetic moments under pressure", "method": {"name": "r²SCAN+U (U = 2.3 eV on Co), from cells of slightly less and more volume with the shape and atoms relaxed, at 0 K", "program": "dft", "known_error": "In our tests of r²SCAN on nine mostly stiff crystals without moments, the gap's dE/d ln V was on average 1.0 eV from the measured one and its dE/dP 7 meV per GPa, though a soft crystal's error per GPa can be many times that, and those tests say nothing of a magnet's slopes."}, "notes": ["The remaining notes are on the crystal's structure and ground state.", "r²SCAN+U can choose the wrong magnetic order, or give one to a crystal that really has none.", "With a U, an order of the d orbitals can distort a crystal far more than it really does."], "caution": "Some of these results are doubtful; see the notes after them.", "values": {"gap_slope_with_pressure_meV_per_GPa": null, "gap_slope_with_log_volume_eV": null, "least_direct_gap_slope_with_log_volume_eV": null, "log_moment_slope_with_log_volume": null, "hydrostatic_bulk_modulus_GPa": null}, "structure": {"cell": {"a": 7.903, "b": 8.01, "c": 5.456, "beta": 136.12}, "sites": [["Sr", "4h", 0, 0.2493, 0.5], ["Co", "2a", 0, 0, 0], ["Ru", "2b", 0, 0.5, 0], ["O", "4g", 0, 0.2575, 0], ["O", "4i", 0.2135, 0, 0.4904], ["O", "4i", 0.2884, 0, 0.0636]], "relaxed_in": "r²SCAN+U (U = 2.3 eV on Co)", "starting_structure": "a calculated one from the Alexandria database"}, "ground_state": {"method": "r²SCAN+U", "program": "dft", "energy_above_hull_meV_per_atom": 0, "band_gap_eV": 0.68, "magnetic_order": "antiferromagnetic", "kind_of_order_is_decided_in_this_method": false}, "notes_on_the_results": {"notes": ["Under pressure the cell's shape doesn't follow smoothly, so the numbers that follow may be far off, and don't count as results. With 2% less and more volume (steps of 0.02 in ln V), and the shape and atoms relaxed, in the same magnetic order, the pressure changes by +3.42 and −3.08 GPa, which is a bulk modulus of 162 GPa. Each 1% of volume changes a by 0.38%, b by 0.38% and c by 0.30%, and the angles too. The r²SCAN+U gap changes by −5 meV when squeezed and by 0 meV when stretched, so dE/d ln V is 0.12 eV and dE/dP is −0.7 meV per GPa. The least direct gap changes by −4 meV when squeezed and by 0 meV when stretched, so its dE/d ln V is 0.08 eV and its dE/dP is −0.5 meV per GPa. The integral of the spin density's size, which is 0.64 μB per atom, changes by −0.45% when squeezed and by +0.49% when stretched, so d ln m/d ln V is 0.23.", "The remaining notes are on the crystal's structure and ground state.", "Against the structure on which the magnetic orders were first compared, the lowest one's relaxation strains the crystal by up to 3.3% and shifts atoms by up to 0.18 Å.", "The crystal has moments on Ru, which has no U, and in our tests on such compounds the gap in r²SCAN+U was typically a third of HSE06's.", "The ground state leaves out spin–orbit coupling, which is strong on Ru, and can change or remove the moments, and with them the order and any gap."]}, "run_times": {"this_property": ["r²SCAN+U relaxation in a fixed cell, 11 runs (20 atoms, 150 k-points, spin-polarised): from 32 s (1 step) to 84 s (6 steps) on 16 vCPUs (AMD EPYC), summing to 11 min.", "r²SCAN+U single point with band energies, 3 runs (20 atoms, 150 k-points, spin-polarised): from 29 s (bands at 67 k-points) to 39 s (bands at 80 k-points) on 16 vCPUs (AMD EPYC), summing to 1.7 min.", "Together these used 3.4 vCPU-hours."]}}